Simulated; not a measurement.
{"step": "CH2CH* → CH2* + CH*", "face": "NiSi₂(111)", "about": "Part of a network of reactions for the thermal atomic layer deposition of NiSi2 on itself. The slab was cut from the crystal at rev-vdW-DF2's lattice (a = 5.437 Å), and is 10.9 Å thick, with its lowest 50% of atoms held and Si outermost. In rev-vdW-DF2 it had the lowest surface energy of 18 endings of 9 low-index faces that aren't polar, each in its smallest cell, at chemical potentials midway between those of the film's equilibria with its two neighbouring solids. In rev-vdW-DF2's tests of this slab with Cl, CO and an adatom, a finer k-mesh than the energies' moved an energy of adsorption by up to 0.02 eV (2.5%), a wider cell (where the site was the same) by 0.009 eV (1.1%), and more held layers by 0.01 eV (1.2%), where the percentages are of those energies' mean size.", "method": "Plane-wave PAW DFT in our DFT code. rev-vdW-DF2 made the structures and vibrations, from starts that learned potentials proposed, and r²SCAN+rVV10, optB88-vdW and RPBE are single points on those structures. optB88-vdW is close kin to rev-vdW-DF2, so their agreement shows little, and RPBE has no dispersion, so it binds large fragments too weakly. A star marks what is adsorbed. Each fragment is alone in its cell on a clean face, where a film that grows is crowded and rough. Energies are electronic, with no zero-point energy unless they say so. The slab is Ni36Si72, with its lowest 54 atoms held, in a cell of 1.15 nm² by 27.5 Å, with a dipole correction. Its k-mesh is 2×2 shifted for structures and 3×3 shifted for energies, which are extrapolated from a Gaussian smearing of 0.2 eV. Each energy had a search for lower electronic states. rev-vdW-DF2's also tested for a magnet, and the other methods have spin only where it found one. Wavenumbers are with the slab held still, so by the reduced mass the stretch of a bond to one of its atoms is too low, by up to about half where that atom is much the lighter. Reactants and products are each at their lowest found, and apart, from runs that aren't among those timed here. Atoms count as bonded within 1.22 times the sum of their covalent radii plus 0.1 Å, and hollows of different stacking aren't told apart.", "search": "The learned potential PET-MAD began 18 scans and 40 guesses with the bonds half made, and refined the lowest, which it also tried at 24 other places. Another learned potential climbed from 32 copies of the lowest tops. DFT tried 2 of the lowest paths, and a lower one may exist. Moves between sites and conformers are taken to be faster than the step. One calculator jumped between all these structures, which is the likely cause of any warning on its trajectory's energy.", "known_errors": ["Against 15 barriers of small molecules on Ru, Rh, Ir and NiAl, derived from measurements (three are those of functionals that match molecular beams, one of them RPBE), the mean absolute error was 0.41 eV (46% of the mean size) in rev-vdW-DF2, 0.50 (55%) in r²SCAN+rVV10, 0.35 (39%) in optB88-vdW and 0.16 (18%) in RPBE. On average rev-vdW-DF2 put the 7 from the gas 0.56 eV (77%) too low, the 5 splittings on the surface 0.29 eV (31%) too low and the 3 recombinations 0.28 eV (22%) too high. In rev-vdW-DF2, 29 differences between them of over 0.2 eV (0.87 on average) were 58% off, and 86% had the right sign. So rev-vdW-DF2 missed our pass mark (0.2 eV and 25%, with differences under 50% off and 85% right in sign). RPBE met it. Trends between faces are barely tested. No measured case had a halogen, a precursor or a large ligand, or was on Mo or a silicide.", "A random 162 steps were searched again on PET-MAD alone, about three times as hard and from another seed. In rev-vdW-DF2 its top was over 0.1 eV lower (about 14% of a typical barrier) in 24, and that much higher in 11. Only 10 of the lower ones were converged saddles that lead to the products, and those were at most 0.5 eV lower.", "As a test of the program alone, VASP made r²SCAN+rVV10 single points on the same structures for 1099 steps of smaller fragments without spin. Its barriers differed from our DFT code's by a mean 0.004 eV (0.6% of their mean size), and by at most 0.03."], "outcome": "The top is a saddle that was converged on DFT's forces, with a negative curvature along its mode. DFT relaxations from its two sides gave the structures before and after it. Those could stop at 0.05 eV/Å, so either may be a shelf and no true minimum.", "top_above_the_reactants_eV": {"rev-vdW-DF2": 1.99, "r²SCAN+rVV10": 2.17, "optB88-vdW": 1.98, "RPBE": 2.17, "range": "0.19 eV, 9% of their mean size (0.19 eV without RPBE)"}, "reaction_energy_eV": {"rev-vdW-DF2": 1.0, "r²SCAN+rVV10": 1.17, "optB88-vdW": 1.0, "RPBE": 1.19, "range": "0.19 eV, 17% of their mean size (0.17 eV without RPBE)", "signs": "agree"}, "rates": {"about": "By transition-state theory, at kT/h over the highest in free energy of the top and the two sides, with no tunnelling, diffusion or count of equivalent paths. Where two fragments meet, a constant is per site, and is to be multiplied by both coverages. The adsorbate's atoms vibrate harmonically on a rigid slab, with imaginary modes and those under 50 cm⁻¹ raised to that, which understates the entropy of what is loosely bound.", "°C": [200, 300, 400], "forward": {"rev-vdW-DF2_zero_point_change_to_the_top_eV": -0.1, "rev-vdW-DF2_prefactor_over_the_top_at_300_°C_per_s": "8.7e+11", "log10_rate_constant_per_s": {"rev-vdW-DF2": [-8.3, -4.7, -2.2], "r²SCAN+rVV10": [-10.1, -6.3, -3.5], "optB88-vdW": [-8.1, -4.6, -2.1], "RPBE": [-10.2, -6.3, -3.6], "range": [2.1, 1.7, 1.5], "range_without_RPBE": [2.0, 1.7, 1.4]}}, "backward": {"rev-vdW-DF2_zero_point_change_to_the_top_eV": -0.03, "rev-vdW-DF2_prefactor_over_the_top_at_300_°C_per_s": "9.2e+12", "log10_rate_constant_per_s": {"rev-vdW-DF2": [2.7, 4.5, 5.8], "r²SCAN+rVV10": [2.6, 4.5, 5.8], "optB88-vdW": [2.8, 4.6, 5.9], "RPBE": [2.8, 4.6, 5.9], "range": [0.2, 0.1, 0.1], "range_without_RPBE": [0.2, 0.1, 0.1]}}}, "in_rev-vdW-DF2": {"apart": {"CH2CH*": "C to 1 Si", "CH2*": "C to 1 Ni and 1 Si", "CH*": "C to 1 Ni and 2 Si"}, "along_the_path": {"before": {"eV_against_the_top_on_the_structures_mesh": -1.95, "parting_C1–C3_Å": 1.53, "bonded": "C to 1 Ni and 1 Si; C to 1 Si"}, "top": {"eV_against_the_top_on_the_structures_mesh": 0.0, "parting_C1–C3_Å": 2.66, "bonded": "C to 1 Ni and 2 Si; C to 1 Si"}, "after": {"eV_against_the_top_on_the_structures_mesh": -1.06, "parting_C1–C3_Å": 3.65, "bonded": "C to 1 Ni and 2 Si; C to 1 Ni and 1 Si"}}, "at_the_top": {"bonds_to_the_slab_Å": {"C1–Si(s)": [1.91, 1.91], "C1–Ni(s)": [2.16], "C3–Si(s)": [1.78]}, "own_bonds_Å": {"C1–H2": 1.09, "C3–H4": 1.09, "C3–H5": 1.09}, "bader_charge_e": -2.15, "bader_charges_e": {"C1": -1.45, "H2": 0.06, "C3": -0.87, "H4": 0.05, "H5": 0.05}, "work_function_eV": {"clean": 4.74, "with_it": 4.52}, "d_band_centre_of_the_bonded_atoms_when_clean_eV": -2.67, "largest_move_of_a_slab_atom_Å": 0.37, "wavenumbers_cm-1": "129i 129 292 485 492 546 639 700 743 767 890 1321 3012 3069 3116", "structure_Å": "C1 0.00 0.00 1.13; H2 0.35 -0.20 2.14; C3 2.27 -1.31 1.58; H4 1.69 -2.05 2.14; H5 2.61 -0.44 2.14; Ni(s) 0.92 -0.53 -0.76; Si(s) -1.10 -1.27 0.22; Si(s) 0.56 1.59 0.22; Si(s) 2.86 -1.65 -0.07"}}, "run_times": ["a search for a fragment's poses with the learned potential PET-MAD (113 atoms): 305 s on 16 vCPUs (AMD EPYC).", "a search for a step's saddles with the learned potential PET-MAD (113 atoms): 1,947 s on 16 vCPUs (AMD EPYC).", "rev-vdW-DF2 search for a saddle and its ends in our DFT code, with the learned potential PET-MAD choosing the steps (113 atoms): 1,159 s on 16 vCPUs (AMD EPYC).", "rev-vdW-DF2 relaxation of a slab in our DFT code (108 atoms): 33 s on 16 vCPUs (AMD EPYC).", "rev-vdW-DF2 single point on a slab in our DFT code, with a search for lower electronic states, 3 runs (108 to 113 atoms): 26 to 680 s each on 16 vCPUs (AMD EPYC).", "r²SCAN+rVV10 single point on a slab in our DFT code, with a search for lower electronic states, 2 runs (108 to 113 atoms): 128 to 327 s each on 16 vCPUs (AMD EPYC).", "optB88-vdW single point on a slab in our DFT code, with a search for lower electronic states, 2 runs (108 to 113 atoms): 47 to 104 s each on 16 vCPUs (AMD EPYC).", "RPBE single point on a slab in our DFT code, with a search for lower electronic states, 2 runs (108 to 113 atoms): 45 to 87 s each on 16 vCPUs (AMD EPYC).", "searches for saddles and their ends with a learned potential, and not DFT (113 atoms): 33 s on one shared H100.", "rev-vdW-DF2 force constants of an adsorbate by finite differences in our DFT code (113 atoms): 651 s on 16 vCPUs (AMD EPYC)."]}